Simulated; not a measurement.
{"formula": "ZrSi64", "space_group": "P-43m", "property": "Bader charges", "method": {"name": "r²SCAN, with Bader's analysis of the density", "program": "our DFT code", "known_error": "In our tests on over 100 crystals, our DFT code's and VASP's mean charges of an element differed by 0.01 e in the median, and by about 0.3 e at most, in perchlorates, where our DFT code's match a calculation with all the electrons."}, "notes": ["Sites are numbered by element in the order of the structure's list, and are given only where an element's atoms differ by 0.05 e or more.", "A Bader charge is not an oxidation state: in a salt it's usually smaller, and in an alloy it also counts how the atoms share the space.", "Our own script averages the atoms' charges, and gives any maximum of the density on a bond between two like atoms of a non-metal or metalloid to those atoms.", "Electrons between the atoms, as in an electride, count as an atom's unless the density has a maximum there.", "The remaining notes are on the crystal's structure and ground state.", "r²SCAN can give a metal moments that are too large, or that the real one lacks, and can choose the wrong order."], "structure": {"cell": {"a": 10.927}, "sites": [["Zr", "1a", 0, 0, 0], ["Si", "4e", 0.1332, 0.1332, 0.1332], ["Si", "4e", 0.2553, 0.2553, 0.2553], ["Si", "4e", 0.6251, 0.6251, 0.6251], ["Si", "4e", 0.7498, 0.7498, 0.7498], ["Si", "6f", 0.2573, 0, 0], ["Si", "6g", 0.2502, 0.5, 0.5], ["Si", "12h", 0.2501, 0.5, 0], ["Si", "12i", 0.126, 0.126, 0.6239], ["Si", "12i", 0.3762, 0.3762, 0.1237]], "relaxed_in": "r²SCAN", "starting_structure": "a calculated one from the Open Quantum Materials Database"}, "values": {"mean_charges_e": {"Zr": 1.15, "Si": -0.02}, "charges_of_unlike_sites_e": {"Si1": -0.41, "Si2": 0.18, "Si3": 0.01, "Si4": 0.02, "Si5": -0.18, "Si6": 0.0, "Si7": 0.02, "Si8": 0.04, "Si9": 0.0}, "mean_basin_volumes_Å3": {"Zr": 14.8, "Si": 20.2}}, "ground_state": {"method": "r²SCAN", "program": "our DFT code", "energy_above_hull_meV_per_atom": 64, "magnetic_order": "ferromagnetic"}, "run_times": {"this_property": ["Our DFT code, r²SCAN single point with Bader charges (65 atoms, 256 k-points, spin-polarised): 4.2 min on 16 vCPUs (AMD EPYC)."]}}